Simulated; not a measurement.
{"series": "A free film of tetragonal (P4₂/nmc) Hf0.5Zr0.5O2 with (101) faces, 6 layers of cations thick, at its crystal's own lattice, bare, doped with 1 × (a dopant's neutral group) in the cell", "what_changes": "the dopant", "about": "These values are gathered from the members' own records, and the series may have further members that aren't given here. A pair of members is compared in the methods that have both. The methods disagree on it if two put it in opposite orders, each by more than any stated margin, and it's otherwise too close to tell if one is within that margin. Signs are counted likewise. A percentage is null where the mean size is within the margin. Agreement between methods doesn't show that they're right.", "quantities": [{"quantity": "the segregation energy from the middle to the top layer, in eV for each atom of the first-named dopant", "methods_and_checks": ["Single points, in VASP unless another code is named, on r²SCAN+rVV10 structures that the learned potential PET-MAD searched, at 0 K with static nuclei. One-shot HSE06 is HSE06's energy and levels on r²SCAN+rVV10's orbitals, without self-consistency. Each member is in the lowest form that was found to keep its phase and its dopants' depth, and their sites in those needn't be alike. r²SCAN+rVV10's segregation energies, against 4 estimated from annealed surfaces (Y in ZrO2 and Al2O3, Ca in MgO and Mg in Al2O3): 143% off on average (our mark is 50%), and 3 are too large in size; 4 of 4 have the right sign. This missed our marks. Their trends across dopants, and the solution energies, are unchecked. A search with twice the effort, from another seed, found a lower form, by over 0.05 eV a cell, in 3 of 35 of the dopants' depths that keep their phase. The largest gain was 1.05 eV a cell, or 70% of their mean solution energy."], "members": [{"member": "1 N for O and 1 F for O", "note": "Its record lists doubts. With the dopants in the middle, a lower form only narrowly fails our mark for keeping the phase, so no value here counts from there."}, {"member": "2 N for O and 1 O vacancy", "note": "Its record lists doubts. With the dopants in the middle, the bonds of a face's layer change by 0.37 Å, though the film passes our mark, so the values that count from it include that rearrangement.", "r²SCAN+rVV10": -0.307, "r²SCAN": -0.319, "PBEsol": -0.27, "LDA": -0.257, "one-shot HSE06": -0.295}, {"member": "1 Ba for Hf and 1 O vacancy", "note": "The film leaves its phase with the dopants in the middle, so no value here counts from that. The undoped film may have such a lower form too, whether or not its own record has found one, so this doesn't show that the dopants cause it."}, {"member": "1 Be for Hf and 1 O vacancy", "note": "Its record lists doubts. With the dopants in the middle, the bonds of a face's layer change by 0.34 Å, though the film passes our mark, so the values that count from it include that rearrangement.", "r²SCAN+rVV10": -1.528, "r²SCAN": -1.435, "PBEsol": -1.333, "LDA": -1.536, "one-shot HSE06": -1.486}, {"member": "1 Ca for Hf and 1 O vacancy", "note": "Its record lists doubts. With the dopants in the middle, the bonds of a face's layer change by 0.37 Å, though the film passes our mark, so the values that count from it include that rearrangement.", "r²SCAN+rVV10": -1.468, "r²SCAN": -1.39, "PBEsol": -1.347, "LDA": -1.433, "one-shot HSE06": -1.431}, {"member": "1 Mg for Hf and 1 O vacancy", "note": "Its record lists doubts. With the dopants in the middle, the bonds of a face's layer change by 0.36 Å, though the film passes our mark, so the values that count from it include that rearrangement.", "r²SCAN+rVV10": -1.15, "r²SCAN": -1.078, "PBEsol": -1.035, "LDA": -1.151, "one-shot HSE06": -1.119}, {"member": "1 Sr for Hf and 1 O vacancy", "note": "Its record lists doubts. With the dopants in the middle, it was found to keep its phase only in another form than like films', far above one that doesn't, so no value here counts from there. With the dopants in the middle, the bonds of a face's layer change by 0.37 Å, though the film passes our mark, so the values that count from it include that rearrangement."}, {"member": "1 Zn for Hf and 1 O vacancy", "note": "Its record lists doubts. With the dopants in the middle, the bonds of a face's layer change by 0.37 Å, though the film passes our mark, so the values that count from it include that rearrangement.", "r²SCAN+rVV10": -1.041, "r²SCAN": -0.993, "PBEsol": -0.965, "LDA": -1.057, "one-shot HSE06": -1.065}, {"member": "1 La for Hf and 1 F for O", "note": "Its record lists doubts. With the dopants in the second layer, the F has ended at the top face, so the values there include its own segregation.", "r²SCAN+rVV10": -2.124, "r²SCAN": -2.03, "PBEsol": -2.003, "LDA": -2.185, "one-shot HSE06": -2.061}, {"member": "1 La for Hf and 1 interstitial H", "note": "Its record lists doubts. With the dopants in the middle, the bonds of a face's layer change by 0.32 Å, though the film passes our mark, so the values that count from it include that rearrangement.", "r²SCAN+rVV10": -2.703, "r²SCAN": -2.576, "PBEsol": -2.46, "LDA": -2.727, "one-shot HSE06": -2.577}, {"member": "1 Y for Hf and 1 interstitial H", "note": "Its record lists doubts.", "r²SCAN+rVV10": -2.173, "r²SCAN": -2.097, "PBEsol": -2.041, "LDA": -2.174, "one-shot HSE06": -2.168}, {"member": "2 Dy for Hf and 1 O vacancy", "note": "Its record lists doubts. With the dopants in the middle, the bonds of a face's layer change by 0.37 Å, though the film passes our mark, so the values that count from it include that rearrangement.", "r²SCAN+rVV10": -0.633, "r²SCAN": -0.609, "PBEsol": -0.532, "LDA": -0.55, "one-shot HSE06": -0.606}, {"member": "2 Ga for Hf and 1 O vacancy", "note": "Its record lists doubts.", "r²SCAN+rVV10": -0.662, "r²SCAN": -0.679, "PBEsol": -0.553, "LDA": -0.474, "one-shot HSE06": -0.701}, {"member": "2 Gd for Hf and 1 O vacancy", "note": "Its record lists doubts. With the dopants in the middle, the bonds of a face's layer change by 0.37 Å, though the film passes our mark, so the values that count from it include that rearrangement.", "r²SCAN+rVV10": -0.73, "r²SCAN": -0.704, "PBEsol": -0.624, "LDA": -0.652, "one-shot HSE06": -0.698}, {"member": "2 In for Hf and 1 O vacancy", "note": "The film leaves its phase with the dopants in the top layer, so no value here counts from that. The undoped film may have such a lower form too, whether or not its own record has found one, so this doesn't show that the dopants cause it. With the dopants in the middle, the bonds of a face's layer change by 0.36 Å, though the film passes our mark, so the values that count from it include that rearrangement."}, {"member": "2 La for Hf and 1 O vacancy", "note": "The film leaves its phase with the dopants in the middle, so no value here counts from that. The undoped film may have such a lower form too, whether or not its own record has found one, so this doesn't show that the dopants cause it."}, {"member": "2 Lu for Hf and 1 O vacancy", "note": "Its record lists doubts. With the dopants in the middle, a lower form only narrowly fails our mark for keeping the phase, so no value here counts from there. With the dopants in the middle, the bonds of a face's layer change by 0.37 Å, though the film passes our mark, so the values that count from it include that rearrangement."}, {"member": "2 Nd for Hf and 1 O vacancy", "note": "The film leaves its phase with the dopants in the middle, so no value here counts from that. The undoped film may have such a lower form too, whether or not its own record has found one, so this doesn't show that the dopants cause it."}, {"member": "2 Sc for Hf and 1 O vacancy", "note": "Its record lists doubts. With the dopants in the middle, the bonds of a face's layer change by 0.36 Å, though the film passes our mark, so the values that count from it include that rearrangement.", "r²SCAN+rVV10": -0.518, "r²SCAN": -0.492, "PBEsol": -0.476, "LDA": -0.493, "one-shot HSE06": -0.497}, {"member": "2 Sm for Hf and 1 O vacancy", "note": "Its record lists doubts. With the dopants in the middle, the bonds of a face's layer change by 0.37 Å, though the film passes our mark, so the values that count from it include that rearrangement.", "r²SCAN+rVV10": -0.865, "r²SCAN": -0.839, "PBEsol": -0.744, "LDA": -0.775, "one-shot HSE06": -0.817}, {"member": "2 Y for Hf and 1 O vacancy", "note": "Its record lists doubts. With the dopants in the middle, the bonds of a face's layer change by 0.37 Å, though the film passes our mark, so the values that count from it include that rearrangement.", "r²SCAN+rVV10": -0.675, "r²SCAN": -0.642, "PBEsol": -0.563, "LDA": -0.588, "one-shot HSE06": -0.64}, {"member": "1 Ce for Hf", "r²SCAN+rVV10": -1.116, "r²SCAN": -1.106, "PBEsol": -1.022, "LDA": -1.067, "one-shot HSE06": -1.011}, {"member": "1 Ge for Hf", "r²SCAN+rVV10": 0.039, "r²SCAN": 0.041, "PBEsol": 0.052, "LDA": 0.037, "one-shot HSE06": 0.048}, {"member": "1 Si for Hf", "note": "Its record lists doubts.", "r²SCAN+rVV10": -0.179, "r²SCAN": -0.289, "PBEsol": -0.201, "LDA": -0.017, "one-shot HSE06": -0.487}, {"member": "1 Ti for Hf", "note": "Its record lists doubts.", "r²SCAN+rVV10": 0.014, "r²SCAN": -0.065, "PBEsol": 0.023, "LDA": 0.186, "one-shot HSE06": -0.153}, {"member": "1 Ta for Hf and 1 N for O", "note": "Its record lists doubts.", "r²SCAN+rVV10": -0.366, "r²SCAN": -0.433, "PBEsol": -0.434, "LDA": -0.372, "one-shot HSE06": -0.503}], "agreement": {"margin": 0.03, "all methods": {"on_each_member's_sign": {"agree": 17, "disagree": 1, "too_close_to_tell": 1}, "on_each_pair's_order": {"agree": 158, "disagree": 5, "too_close_to_tell": 8}}, "r²SCAN against r²SCAN+rVV10": {"on_each_member's_sign": {"agree": 18, "disagree": 0, "too_close_to_tell": 1}, "on_each_pair's_order": {"agree": 165, "disagree": 0, "too_close_to_tell": 6}, "mean_difference": 0.0237, "mean_absolute_difference_as_percent_of_the_mean_size": 5.6, "mean_absolute_difference_in_changes_between_members_as_percent_of_their_mean_size": 8.2}, "PBEsol against r²SCAN+rVV10": {"on_each_member's_sign": {"agree": 18, "disagree": 0, "too_close_to_tell": 1}, "on_each_pair's_order": {"agree": 166, "disagree": 0, "too_close_to_tell": 5}, "mean_difference": 0.0872, "mean_absolute_difference_as_percent_of_the_mean_size": 10.0, "mean_absolute_difference_in_changes_between_members_as_percent_of_their_mean_size": 9.4}, "LDA against r²SCAN+rVV10": {"on_each_member's_sign": {"agree": 17, "disagree": 0, "too_close_to_tell": 2}, "on_each_pair's_order": {"agree": 165, "disagree": 0, "too_close_to_tell": 6}, "mean_difference": 0.0474, "mean_absolute_difference_as_percent_of_the_mean_size": 6.2, "mean_absolute_difference_in_changes_between_members_as_percent_of_their_mean_size": 9.3}, "one-shot HSE06 against r²SCAN+rVV10": {"on_each_member's_sign": {"agree": 18, "disagree": 0, "too_close_to_tell": 1}, "on_each_pair's_order": {"agree": 162, "disagree": 2, "too_close_to_tell": 7}, "mean_difference": -0.00432, "mean_absolute_difference_as_percent_of_the_mean_size": 6.9, "mean_absolute_difference_in_changes_between_members_as_percent_of_their_mean_size": 11.7}}}, {"quantity": "the segregation energy from the middle to the second layer, in eV for each atom of the first-named dopant", "methods_and_checks": ["Single points, in VASP unless another code is named, on r²SCAN+rVV10 structures that the learned potential PET-MAD searched, at 0 K with static nuclei. One-shot HSE06 is HSE06's energy and levels on r²SCAN+rVV10's orbitals, without self-consistency. Each member is in the lowest form that was found to keep its phase and its dopants' depth, and their sites in those needn't be alike. r²SCAN+rVV10's segregation energies, against 4 estimated from annealed surfaces (Y in ZrO2 and Al2O3, Ca in MgO and Mg in Al2O3): 143% off on average (our mark is 50%), and 3 are too large in size; 4 of 4 have the right sign. This missed our marks. Their trends across dopants, and the solution energies, are unchecked. A search with twice the effort, from another seed, found a lower form, by over 0.05 eV a cell, in 3 of 35 of the dopants' depths that keep their phase. The largest gain was 1.05 eV a cell, or 70% of their mean solution energy."], "members": [{"member": "1 N for O and 1 F for O", "note": "Its record lists doubts. With the dopants in the middle, a lower form only narrowly fails our mark for keeping the phase, so no value here counts from there."}, {"member": "2 N for O and 1 O vacancy", "note": "Its record lists doubts. With the dopants in the middle, the bonds of a face's layer change by 0.37 Å, though the film passes our mark, so the values that count from it include that rearrangement.", "r²SCAN+rVV10": -0.557, "r²SCAN": -0.557, "PBEsol": -0.543, "LDA": -0.562, "one-shot HSE06": -0.555}, {"member": "1 Ba for Hf and 1 O vacancy", "note": "The film leaves its phase with the dopants in the middle, so no value here counts from that. The undoped film may have such a lower form too, whether or not its own record has found one, so this doesn't show that the dopants cause it."}, {"member": "1 Be for Hf and 1 O vacancy", "note": "Its record lists doubts. With the dopants in the middle, the bonds of a face's layer change by 0.34 Å, though the film passes our mark, so the values that count from it include that rearrangement.", "r²SCAN+rVV10": -0.97, "r²SCAN": -0.922, "PBEsol": -0.939, "LDA": -1.131, "one-shot HSE06": -1.001}, {"member": "1 Ca for Hf and 1 O vacancy", "note": "Its record lists doubts. With the dopants in the middle, the bonds of a face's layer change by 0.37 Å, though the film passes our mark, so the values that count from it include that rearrangement.", "r²SCAN+rVV10": -0.859, "r²SCAN": -0.843, "PBEsol": -0.823, "LDA": -0.878, "one-shot HSE06": -0.865}, {"member": "1 Mg for Hf and 1 O vacancy", "note": "Its record lists doubts. With the dopants in the middle, the bonds of a face's layer change by 0.36 Å, though the film passes our mark, so the values that count from it include that rearrangement.", "r²SCAN+rVV10": -1.104, "r²SCAN": -1.087, "PBEsol": -1.05, "LDA": -1.134, "one-shot HSE06": -1.126}, {"member": "1 Sr for Hf and 1 O vacancy", "note": "Its record lists doubts. With the dopants in the middle, it was found to keep its phase only in another form than like films', far above one that doesn't, so no value here counts from there. With the dopants in the middle, the bonds of a face's layer change by 0.37 Å, though the film passes our mark, so the values that count from it include that rearrangement."}, {"member": "1 Zn for Hf and 1 O vacancy", "note": "Its record lists doubts. With the dopants in the middle, the bonds of a face's layer change by 0.37 Å, though the film passes our mark, so the values that count from it include that rearrangement.", "r²SCAN+rVV10": -1.001, "r²SCAN": -0.985, "PBEsol": -0.952, "LDA": -1.013, "one-shot HSE06": -1.002}, {"member": "1 La for Hf and 1 F for O", "note": "Its record lists doubts. With the dopants in the second layer, the F has ended at the top face, so the values there include its own segregation.", "r²SCAN+rVV10": -0.228, "r²SCAN": -0.233, "PBEsol": -0.286, "LDA": -0.278, "one-shot HSE06": -0.293}, {"member": "1 La for Hf and 1 interstitial H", "note": "Its record lists doubts. With the dopants in the middle, the bonds of a face's layer change by 0.32 Å, though the film passes our mark, so the values that count from it include that rearrangement.", "r²SCAN+rVV10": -0.36, "r²SCAN": -0.34, "PBEsol": -0.437, "LDA": -0.555, "one-shot HSE06": -0.41}, {"member": "1 Y for Hf and 1 interstitial H", "note": "Its record lists doubts.", "r²SCAN+rVV10": -0.408, "r²SCAN": -0.442, "PBEsol": -0.53, "LDA": -0.524, "one-shot HSE06": -0.553}, {"member": "2 Dy for Hf and 1 O vacancy", "note": "Its record lists doubts. With the dopants in the middle, the bonds of a face's layer change by 0.37 Å, though the film passes our mark, so the values that count from it include that rearrangement.", "r²SCAN+rVV10": -0.509, "r²SCAN": -0.507, "PBEsol": -0.485, "LDA": -0.503, "one-shot HSE06": -0.518}, {"member": "2 Ga for Hf and 1 O vacancy", "note": "Its record lists doubts.", "r²SCAN+rVV10": -0.364, "r²SCAN": -0.371, "PBEsol": -0.291, "LDA": -0.232, "one-shot HSE06": -0.381}, {"member": "2 Gd for Hf and 1 O vacancy", "note": "Its record lists doubts. With the dopants in the middle, the bonds of a face's layer change by 0.37 Å, though the film passes our mark, so the values that count from it include that rearrangement.", "r²SCAN+rVV10": -0.511, "r²SCAN": -0.511, "PBEsol": -0.482, "LDA": -0.493, "one-shot HSE06": -0.519}, {"member": "2 In for Hf and 1 O vacancy", "note": "The film leaves its phase with the dopants in the top layer, so no value here counts from that. The undoped film may have such a lower form too, whether or not its own record has found one, so this doesn't show that the dopants cause it. With the dopants in the middle, the bonds of a face's layer change by 0.36 Å, though the film passes our mark, so the values that count from it include that rearrangement.", "r²SCAN+rVV10": -0.442, "r²SCAN": -0.435, "PBEsol": -0.417, "LDA": -0.442, "one-shot HSE06": -0.441}, {"member": "2 La for Hf and 1 O vacancy", "note": "The film leaves its phase with the dopants in the middle, so no value here counts from that. The undoped film may have such a lower form too, whether or not its own record has found one, so this doesn't show that the dopants cause it."}, {"member": "2 Lu for Hf and 1 O vacancy", "note": "Its record lists doubts. With the dopants in the middle, a lower form only narrowly fails our mark for keeping the phase, so no value here counts from there. With the dopants in the middle, the bonds of a face's layer change by 0.37 Å, though the film passes our mark, so the values that count from it include that rearrangement."}, {"member": "2 Nd for Hf and 1 O vacancy", "note": "The film leaves its phase with the dopants in the middle, so no value here counts from that. The undoped film may have such a lower form too, whether or not its own record has found one, so this doesn't show that the dopants cause it."}, {"member": "2 Sc for Hf and 1 O vacancy", "note": "Its record lists doubts. With the dopants in the middle, the bonds of a face's layer change by 0.36 Å, though the film passes our mark, so the values that count from it include that rearrangement.", "r²SCAN+rVV10": -0.505, "r²SCAN": -0.498, "PBEsol": -0.483, "LDA": -0.513, "one-shot HSE06": -0.518}, {"member": "2 Sm for Hf and 1 O vacancy", "note": "Its record lists doubts. With the dopants in the middle, the bonds of a face's layer change by 0.37 Å, though the film passes our mark, so the values that count from it include that rearrangement.", "r²SCAN+rVV10": -0.517, "r²SCAN": -0.522, "PBEsol": -0.482, "LDA": -0.478, "one-shot HSE06": -0.523}, {"member": "2 Y for Hf and 1 O vacancy", "note": "Its record lists doubts. With the dopants in the middle, the bonds of a face's layer change by 0.37 Å, though the film passes our mark, so the values that count from it include that rearrangement.", "r²SCAN+rVV10": -0.509, "r²SCAN": -0.508, "PBEsol": -0.478, "LDA": -0.489, "one-shot HSE06": -0.515}, {"member": "1 Ce for Hf", "r²SCAN+rVV10": 0.057, "r²SCAN": 0.039, "PBEsol": 0.02, "LDA": 0.047, "one-shot HSE06": 0.008}, {"member": "1 Ge for Hf", "r²SCAN+rVV10": 0.032, "r²SCAN": 0.004, "PBEsol": 0.01, "LDA": 0.069, "one-shot HSE06": -0.042}, {"member": "1 Si for Hf", "note": "Its record lists doubts.", "r²SCAN+rVV10": -0.04, "r²SCAN": -0.086, "PBEsol": -0.069, "LDA": 0.008, "one-shot HSE06": -0.171}, {"member": "1 Ti for Hf", "note": "Its record lists doubts.", "r²SCAN+rVV10": -0.062, "r²SCAN": -0.077, "PBEsol": -0.088, "LDA": -0.1, "one-shot HSE06": -0.133}, {"member": "1 Ta for Hf and 1 N for O", "note": "Its record lists doubts.", "r²SCAN+rVV10": -0.326, "r²SCAN": -0.393, "PBEsol": -0.29, "LDA": -0.16, "one-shot HSE06": -0.439}], "agreement": {"margin": 0.03, "all methods": {"on_each_member's_sign": {"agree": 17, "disagree": 1, "too_close_to_tell": 2}, "on_each_pair's_order": {"agree": 155, "disagree": 20, "too_close_to_tell": 15}}, "r²SCAN against r²SCAN+rVV10": {"on_each_member's_sign": {"agree": 19, "disagree": 0, "too_close_to_tell": 1}, "on_each_pair's_order": {"agree": 174, "disagree": 1, "too_close_to_tell": 15}, "mean_difference": -0.00455, "mean_absolute_difference_as_percent_of_the_mean_size": 3.8, "mean_absolute_difference_in_changes_between_members_as_percent_of_their_mean_size": 7.5}, "PBEsol against r²SCAN+rVV10": {"on_each_member's_sign": {"agree": 18, "disagree": 0, "too_close_to_tell": 2}, "on_each_pair's_order": {"agree": 165, "disagree": 6, "too_close_to_tell": 19}, "mean_difference": 0.0044, "mean_absolute_difference_as_percent_of_the_mean_size": 8.9, "mean_absolute_difference_in_changes_between_members_as_percent_of_their_mean_size": 14.3}, "LDA against r²SCAN+rVV10": {"on_each_member's_sign": {"agree": 19, "disagree": 0, "too_close_to_tell": 1}, "on_each_pair's_order": {"agree": 159, "disagree": 14, "too_close_to_tell": 17}, "mean_difference": -0.0089, "mean_absolute_difference_as_percent_of_the_mean_size": 11.9, "mean_absolute_difference_in_changes_between_members_as_percent_of_their_mean_size": 24.0}, "one-shot HSE06 against r²SCAN+rVV10": {"on_each_member's_sign": {"agree": 18, "disagree": 1, "too_close_to_tell": 1}, "on_each_pair's_order": {"agree": 166, "disagree": 6, "too_close_to_tell": 18}, "mean_difference": -0.0407, "mean_absolute_difference_as_percent_of_the_mean_size": 8.8, "mean_absolute_difference_in_changes_between_members_as_percent_of_their_mean_size": 13.2}}}, {"quantity": "the segregation energy from the second to the top layer, in eV for each atom of the first-named dopant", "methods_and_checks": ["Single points, in VASP unless another code is named, on r²SCAN+rVV10 structures that the learned potential PET-MAD searched, at 0 K with static nuclei. One-shot HSE06 is HSE06's energy and levels on r²SCAN+rVV10's orbitals, without self-consistency. Each member is in the lowest form that was found to keep its phase and its dopants' depth, and their sites in those needn't be alike. r²SCAN+rVV10's segregation energies, against 4 estimated from annealed surfaces (Y in ZrO2 and Al2O3, Ca in MgO and Mg in Al2O3): 143% off on average (our mark is 50%), and 3 are too large in size; 4 of 4 have the right sign. This missed our marks. Their trends across dopants, and the solution energies, are unchecked. A search with twice the effort, from another seed, found a lower form, by over 0.05 eV a cell, in 3 of 35 of the dopants' depths that keep their phase. The largest gain was 1.05 eV a cell, or 70% of their mean solution energy."], "members": [{"member": "1 N for O and 1 F for O", "note": "Its record lists doubts. With the dopants in the middle, a lower form only narrowly fails our mark for keeping the phase, so no value here counts from there.", "r²SCAN+rVV10": -0.475, "r²SCAN": -0.362, "PBEsol": -0.547, "LDA": -0.745, "one-shot HSE06": -0.392}, {"member": "2 N for O and 1 O vacancy", "note": "Its record lists doubts. With the dopants in the middle, the bonds of a face's layer change by 0.37 Å, though the film passes our mark, so the values that count from it include that rearrangement.", "r²SCAN+rVV10": 0.25, "r²SCAN": 0.239, "PBEsol": 0.272, "LDA": 0.304, "one-shot HSE06": 0.259}, {"member": "1 Ba for Hf and 1 O vacancy", "note": "The film leaves its phase with the dopants in the middle, so no value here counts from that. The undoped film may have such a lower form too, whether or not its own record has found one, so this doesn't show that the dopants cause it.", "r²SCAN+rVV10": -1.963, "r²SCAN": -1.857, "PBEsol": -1.781, "LDA": -1.975, "one-shot HSE06": -1.839}, {"member": "1 Be for Hf and 1 O vacancy", "note": "Its record lists doubts. With the dopants in the middle, the bonds of a face's layer change by 0.34 Å, though the film passes our mark, so the values that count from it include that rearrangement.", "r²SCAN+rVV10": -0.557, "r²SCAN": -0.513, "PBEsol": -0.394, "LDA": -0.406, "one-shot HSE06": -0.485}, {"member": "1 Ca for Hf and 1 O vacancy", "note": "Its record lists doubts. With the dopants in the middle, the bonds of a face's layer change by 0.37 Å, though the film passes our mark, so the values that count from it include that rearrangement.", "r²SCAN+rVV10": -0.609, "r²SCAN": -0.547, "PBEsol": -0.524, "LDA": -0.554, "one-shot HSE06": -0.566}, {"member": "1 Mg for Hf and 1 O vacancy", "note": "Its record lists doubts. With the dopants in the middle, the bonds of a face's layer change by 0.36 Å, though the film passes our mark, so the values that count from it include that rearrangement.", "r²SCAN+rVV10": -0.046, "r²SCAN": 0.01, "PBEsol": 0.015, "LDA": -0.016, "one-shot HSE06": 0.007}, {"member": "1 Sr for Hf and 1 O vacancy", "note": "Its record lists doubts. With the dopants in the middle, it was found to keep its phase only in another form than like films', far above one that doesn't, so no value here counts from there. With the dopants in the middle, the bonds of a face's layer change by 0.37 Å, though the film passes our mark, so the values that count from it include that rearrangement.", "r²SCAN+rVV10": -1.118, "r²SCAN": -1.069, "PBEsol": -1.001, "LDA": -1.056, "one-shot HSE06": -1.129}, {"member": "1 Zn for Hf and 1 O vacancy", "note": "Its record lists doubts. With the dopants in the middle, the bonds of a face's layer change by 0.37 Å, though the film passes our mark, so the values that count from it include that rearrangement.", "r²SCAN+rVV10": -0.041, "r²SCAN": -0.009, "PBEsol": -0.013, "LDA": -0.044, "one-shot HSE06": -0.063}, {"member": "1 La for Hf and 1 F for O", "note": "Its record lists doubts. With the dopants in the second layer, the F has ended at the top face, so the values there include its own segregation.", "r²SCAN+rVV10": -1.896, "r²SCAN": -1.798, "PBEsol": -1.718, "LDA": -1.907, "one-shot HSE06": -1.767}, {"member": "1 La for Hf and 1 interstitial H", "note": "Its record lists doubts. With the dopants in the middle, the bonds of a face's layer change by 0.32 Å, though the film passes our mark, so the values that count from it include that rearrangement.", "r²SCAN+rVV10": -2.343, "r²SCAN": -2.236, "PBEsol": -2.023, "LDA": -2.172, "one-shot HSE06": -2.167}, {"member": "1 Y for Hf and 1 interstitial H", "note": "Its record lists doubts.", "r²SCAN+rVV10": -1.765, "r²SCAN": -1.654, "PBEsol": -1.511, "LDA": -1.65, "one-shot HSE06": -1.615}, {"member": "2 Dy for Hf and 1 O vacancy", "note": "Its record lists doubts. With the dopants in the middle, the bonds of a face's layer change by 0.37 Å, though the film passes our mark, so the values that count from it include that rearrangement.", "r²SCAN+rVV10": -0.124, "r²SCAN": -0.102, "PBEsol": -0.048, "LDA": -0.048, "one-shot HSE06": -0.088}, {"member": "2 Ga for Hf and 1 O vacancy", "note": "Its record lists doubts.", "r²SCAN+rVV10": -0.298, "r²SCAN": -0.308, "PBEsol": -0.262, "LDA": -0.241, "one-shot HSE06": -0.32}, {"member": "2 Gd for Hf and 1 O vacancy", "note": "Its record lists doubts. With the dopants in the middle, the bonds of a face's layer change by 0.37 Å, though the film passes our mark, so the values that count from it include that rearrangement.", "r²SCAN+rVV10": -0.219, "r²SCAN": -0.193, "PBEsol": -0.142, "LDA": -0.159, "one-shot HSE06": -0.178}, {"member": "2 In for Hf and 1 O vacancy", "note": "The film leaves its phase with the dopants in the top layer, so no value here counts from that. The undoped film may have such a lower form too, whether or not its own record has found one, so this doesn't show that the dopants cause it. With the dopants in the middle, the bonds of a face's layer change by 0.36 Å, though the film passes our mark, so the values that count from it include that rearrangement."}, {"member": "2 La for Hf and 1 O vacancy", "note": "The film leaves its phase with the dopants in the middle, so no value here counts from that. The undoped film may have such a lower form too, whether or not its own record has found one, so this doesn't show that the dopants cause it.", "r²SCAN+rVV10": -0.72, "r²SCAN": -0.69, "PBEsol": -0.614, "LDA": -0.667, "one-shot HSE06": -0.689}, {"member": "2 Lu for Hf and 1 O vacancy", "note": "Its record lists doubts. With the dopants in the middle, a lower form only narrowly fails our mark for keeping the phase, so no value here counts from there. With the dopants in the middle, the bonds of a face's layer change by 0.37 Å, though the film passes our mark, so the values that count from it include that rearrangement.", "r²SCAN+rVV10": 0.07, "r²SCAN": 0.082, "PBEsol": 0.102, "LDA": 0.125, "one-shot HSE06": 0.07}, {"member": "2 Nd for Hf and 1 O vacancy", "note": "The film leaves its phase with the dopants in the middle, so no value here counts from that. The undoped film may have such a lower form too, whether or not its own record has found one, so this doesn't show that the dopants cause it.", "r²SCAN+rVV10": -0.471, "r²SCAN": -0.434, "PBEsol": -0.385, "LDA": -0.443, "one-shot HSE06": -0.409}, {"member": "2 Sc for Hf and 1 O vacancy", "note": "Its record lists doubts. With the dopants in the middle, the bonds of a face's layer change by 0.36 Å, though the film passes our mark, so the values that count from it include that rearrangement.", "r²SCAN+rVV10": -0.012, "r²SCAN": 0.007, "PBEsol": 0.007, "LDA": 0.021, "one-shot HSE06": 0.021}, {"member": "2 Sm for Hf and 1 O vacancy", "note": "Its record lists doubts. With the dopants in the middle, the bonds of a face's layer change by 0.37 Å, though the film passes our mark, so the values that count from it include that rearrangement.", "r²SCAN+rVV10": -0.347, "r²SCAN": -0.316, "PBEsol": -0.262, "LDA": -0.297, "one-shot HSE06": -0.294}, {"member": "2 Y for Hf and 1 O vacancy", "note": "Its record lists doubts. With the dopants in the middle, the bonds of a face's layer change by 0.37 Å, though the film passes our mark, so the values that count from it include that rearrangement.", "r²SCAN+rVV10": -0.166, "r²SCAN": -0.135, "PBEsol": -0.085, "LDA": -0.099, "one-shot HSE06": -0.125}, {"member": "1 Ce for Hf", "r²SCAN+rVV10": -1.173, "r²SCAN": -1.145, "PBEsol": -1.042, "LDA": -1.114, "one-shot HSE06": -1.019}, {"member": "1 Ge for Hf", "r²SCAN+rVV10": 0.007, "r²SCAN": 0.037, "PBEsol": 0.042, "LDA": -0.031, "one-shot HSE06": 0.09}, {"member": "1 Si for Hf", "note": "Its record lists doubts.", "r²SCAN+rVV10": -0.14, "r²SCAN": -0.202, "PBEsol": -0.132, "LDA": -0.025, "one-shot HSE06": -0.316}, {"member": "1 Ti for Hf", "note": "Its record lists doubts.", "r²SCAN+rVV10": 0.075, "r²SCAN": 0.012, "PBEsol": 0.111, "LDA": 0.286, "one-shot HSE06": -0.02}, {"member": "1 Ta for Hf and 1 N for O", "note": "Its record lists doubts.", "r²SCAN+rVV10": -0.04, "r²SCAN": -0.04, "PBEsol": -0.144, "LDA": -0.212, "one-shot HSE06": -0.065}], "agreement": {"margin": 0.03, "all methods": {"on_each_member's_sign": {"agree": 19, "disagree": 1, "too_close_to_tell": 5}, "on_each_pair's_order": {"agree": 262, "disagree": 16, "too_close_to_tell": 22}}, "r²SCAN against r²SCAN+rVV10": {"on_each_member's_sign": {"agree": 20, "disagree": 0, "too_close_to_tell": 5}, "on_each_pair's_order": {"agree": 282, "disagree": 0, "too_close_to_tell": 18}, "mean_difference": 0.0359, "mean_absolute_difference_as_percent_of_the_mean_size": 8.0, "mean_absolute_difference_in_changes_between_members_as_percent_of_their_mean_size": 6.7}, "PBEsol against r²SCAN+rVV10": {"on_each_member's_sign": {"agree": 21, "disagree": 0, "too_close_to_tell": 4}, "on_each_pair's_order": {"agree": 279, "disagree": 3, "too_close_to_tell": 18}, "mean_difference": 0.0817, "mean_absolute_difference_as_percent_of_the_mean_size": 16.0, "mean_absolute_difference_in_changes_between_members_as_percent_of_their_mean_size": 12.9}, "LDA against r²SCAN+rVV10": {"on_each_member's_sign": {"agree": 21, "disagree": 0, "too_close_to_tell": 4}, "on_each_pair's_order": {"agree": 273, "disagree": 8, "too_close_to_tell": 19}, "mean_difference": 0.0398, "mean_absolute_difference_as_percent_of_the_mean_size": 13.5, "mean_absolute_difference_in_changes_between_members_as_percent_of_their_mean_size": 12.6}, "one-shot HSE06 against r²SCAN+rVV10": {"on_each_member's_sign": {"agree": 21, "disagree": 0, "too_close_to_tell": 4}, "on_each_pair's_order": {"agree": 278, "disagree": 4, "too_close_to_tell": 18}, "mean_difference": 0.0409, "mean_absolute_difference_as_percent_of_the_mean_size": 11.6, "mean_absolute_difference_in_changes_between_members_as_percent_of_their_mean_size": 11.1}}}, {"quantity": "the change in the top's vacuum level over the bottom's, with the dopants in the top layer, in eV", "methods_and_checks": ["Single points, in VASP unless another code is named, on r²SCAN+rVV10 structures that the learned potential PET-MAD searched, at 0 K with static nuclei. One-shot HSE06 is HSE06's energy and levels on r²SCAN+rVV10's orbitals, without self-consistency. Each member is in the lowest form that was found to keep its phase and its dopants' depth, and their sites in those needn't be alike. It hasn't been checked against measurements. A search with twice the effort, from another seed, found a lower form, by over 0.05 eV a cell, in 3 of 35 of the dopants' depths that keep their phase. The largest gain was 1.05 eV a cell, or 70% of their mean solution energy. A doped film often has several nearly tied forms, and which is lowest can change the vacuum's step by 1 eV, or as much as its whole size."], "members": [{"member": "1 N for O and 1 F for O", "note": "Its record lists doubts. With the dopants in the middle, a lower form only narrowly fails our mark for keeping the phase, so no value here counts from there.", "r²SCAN+rVV10": -0.24, "r²SCAN": -0.23, "PBEsol": -0.21, "LDA": -0.2}, {"member": "2 N for O and 1 O vacancy", "note": "Its record lists doubts. With the dopants in the middle, the bonds of a face's layer change by 0.37 Å, though the film passes our mark, so the values that count from it include that rearrangement.", "r²SCAN+rVV10": 0.22, "r²SCAN": 0.22, "PBEsol": 0.18, "LDA": 0.16}, {"member": "1 Ba for Hf and 1 O vacancy", "note": "The film leaves its phase with the dopants in the middle, so no value here counts from that. The undoped film may have such a lower form too, whether or not its own record has found one, so this doesn't show that the dopants cause it.", "r²SCAN+rVV10": -1.23, "r²SCAN": -1.23, "PBEsol": -1.2, "LDA": -1.22}, {"member": "1 Be for Hf and 1 O vacancy", "note": "Its record lists doubts. With the dopants in the middle, the bonds of a face's layer change by 0.34 Å, though the film passes our mark, so the values that count from it include that rearrangement.", "r²SCAN+rVV10": -0.07, "r²SCAN": -0.06, "PBEsol": -0.09, "LDA": -0.1}, {"member": "1 Ca for Hf and 1 O vacancy", "note": "Its record lists doubts. With the dopants in the middle, the bonds of a face's layer change by 0.37 Å, though the film passes our mark, so the values that count from it include that rearrangement.", "r²SCAN+rVV10": -0.48, "r²SCAN": -0.48, "PBEsol": -0.49, "LDA": -0.49}, {"member": "1 Mg for Hf and 1 O vacancy", "note": "Its record lists doubts. With the dopants in the middle, the bonds of a face's layer change by 0.36 Å, though the film passes our mark, so the values that count from it include that rearrangement.", "r²SCAN+rVV10": -0.2, "r²SCAN": -0.19, "PBEsol": -0.22, "LDA": -0.23}, {"member": "1 Sr for Hf and 1 O vacancy", "note": "Its record lists doubts. With the dopants in the middle, it was found to keep its phase only in another form than like films', far above one that doesn't, so no value here counts from there. With the dopants in the middle, the bonds of a face's layer change by 0.37 Å, though the film passes our mark, so the values that count from it include that rearrangement.", "r²SCAN+rVV10": -0.26, "r²SCAN": -0.26, "PBEsol": -0.31, "LDA": -0.32}, {"member": "1 Zn for Hf and 1 O vacancy", "note": "Its record lists doubts. With the dopants in the middle, the bonds of a face's layer change by 0.37 Å, though the film passes our mark, so the values that count from it include that rearrangement.", "r²SCAN+rVV10": -0.06, "r²SCAN": -0.06, "PBEsol": -0.07, "LDA": -0.08}, {"member": "1 La for Hf and 1 F for O", "note": "Its record lists doubts. With the dopants in the second layer, the F has ended at the top face, so the values there include its own segregation.", "r²SCAN+rVV10": -0.46, "r²SCAN": -0.45, "PBEsol": -0.44, "LDA": -0.45}, {"member": "1 La for Hf and 1 interstitial H", "note": "Its record lists doubts. With the dopants in the middle, the bonds of a face's layer change by 0.32 Å, though the film passes our mark, so the values that count from it include that rearrangement.", "r²SCAN+rVV10": -1.23, "r²SCAN": -1.22, "PBEsol": -1.2, "LDA": -1.24}, {"member": "1 Y for Hf and 1 interstitial H", "note": "Its record lists doubts.", "r²SCAN+rVV10": -1.33, "r²SCAN": -1.33, "PBEsol": -1.29, "LDA": -1.33}, {"member": "2 Dy for Hf and 1 O vacancy", "note": "Its record lists doubts. With the dopants in the middle, the bonds of a face's layer change by 0.37 Å, though the film passes our mark, so the values that count from it include that rearrangement.", "r²SCAN+rVV10": -0.11, "r²SCAN": -0.11, "PBEsol": -0.14, "LDA": -0.14}, {"member": "2 Ga for Hf and 1 O vacancy", "note": "Its record lists doubts.", "r²SCAN+rVV10": 0.02, "r²SCAN": 0.03, "PBEsol": 0.02, "LDA": 0.01}, {"member": "2 Gd for Hf and 1 O vacancy", "note": "Its record lists doubts. With the dopants in the middle, the bonds of a face's layer change by 0.37 Å, though the film passes our mark, so the values that count from it include that rearrangement.", "r²SCAN+rVV10": -0.14, "r²SCAN": -0.14, "PBEsol": -0.17, "LDA": -0.17}, {"member": "2 In for Hf and 1 O vacancy", "note": "The film leaves its phase with the dopants in the top layer, so no value here counts from that. The undoped film may have such a lower form too, whether or not its own record has found one, so this doesn't show that the dopants cause it. With the dopants in the middle, the bonds of a face's layer change by 0.36 Å, though the film passes our mark, so the values that count from it include that rearrangement."}, {"member": "2 La for Hf and 1 O vacancy", "note": "The film leaves its phase with the dopants in the middle, so no value here counts from that. The undoped film may have such a lower form too, whether or not its own record has found one, so this doesn't show that the dopants cause it.", "r²SCAN+rVV10": -0.44, "r²SCAN": -0.44, "PBEsol": -0.44, "LDA": -0.46}, {"member": "2 Lu for Hf and 1 O vacancy", "note": "Its record lists doubts. With the dopants in the middle, a lower form only narrowly fails our mark for keeping the phase, so no value here counts from there. With the dopants in the middle, the bonds of a face's layer change by 0.37 Å, though the film passes our mark, so the values that count from it include that rearrangement.", "r²SCAN+rVV10": -0.3, "r²SCAN": -0.3, "PBEsol": -0.33, "LDA": -0.33}, {"member": "2 Nd for Hf and 1 O vacancy", "note": "The film leaves its phase with the dopants in the middle, so no value here counts from that. The undoped film may have such a lower form too, whether or not its own record has found one, so this doesn't show that the dopants cause it.", "r²SCAN+rVV10": -0.26, "r²SCAN": -0.26, "PBEsol": -0.28, "LDA": -0.3}, {"member": "2 Sc for Hf and 1 O vacancy", "note": "Its record lists doubts. With the dopants in the middle, the bonds of a face's layer change by 0.36 Å, though the film passes our mark, so the values that count from it include that rearrangement.", "r²SCAN+rVV10": -0.22, "r²SCAN": -0.22, "PBEsol": -0.24, "LDA": -0.24}, {"member": "2 Sm for Hf and 1 O vacancy", "note": "Its record lists doubts. With the dopants in the middle, the bonds of a face's layer change by 0.37 Å, though the film passes our mark, so the values that count from it include that rearrangement.", "r²SCAN+rVV10": -0.2, "r²SCAN": -0.2, "PBEsol": -0.22, "LDA": -0.23}, {"member": "2 Y for Hf and 1 O vacancy", "note": "Its record lists doubts. With the dopants in the middle, the bonds of a face's layer change by 0.37 Å, though the film passes our mark, so the values that count from it include that rearrangement.", "r²SCAN+rVV10": -0.12, "r²SCAN": -0.12, "PBEsol": -0.15, "LDA": -0.16}, {"member": "1 Ce for Hf", "r²SCAN+rVV10": -0.37, "r²SCAN": -0.37, "PBEsol": -0.35, "LDA": -0.36}, {"member": "1 Ge for Hf", "r²SCAN+rVV10": -0.01, "r²SCAN": -0.01, "PBEsol": -0.01, "LDA": -0.02}, {"member": "1 Si for Hf", "note": "Its record lists doubts.", "r²SCAN+rVV10": 0.11, "r²SCAN": 0.12, "PBEsol": 0.11, "LDA": 0.09}, {"member": "1 Ti for Hf", "note": "Its record lists doubts.", "r²SCAN+rVV10": -0.21, "r²SCAN": -0.2, "PBEsol": -0.2, "LDA": -0.2}, {"member": "1 Ta for Hf and 1 N for O", "note": "Its record lists doubts.", "r²SCAN+rVV10": 0.26, "r²SCAN": 0.26, "PBEsol": 0.23, "LDA": 0.22}], "agreement": {"margin": 0.05, "all methods": {"on_each_member's_sign": {"agree": 23, "disagree": 0, "too_close_to_tell": 2}, "on_each_pair's_order": {"agree": 258, "disagree": 0, "too_close_to_tell": 42}}, "r²SCAN against r²SCAN+rVV10": {"on_each_member's_sign": {"agree": 23, "disagree": 0, "too_close_to_tell": 2}, "on_each_pair's_order": {"agree": 265, "disagree": 0, "too_close_to_tell": 35}, "mean_difference": 0.0032, "mean_absolute_difference_as_percent_of_the_mean_size": 0.9, "mean_absolute_difference_in_changes_between_members_as_percent_of_their_mean_size": 1.1}, "PBEsol against r²SCAN+rVV10": {"on_each_member's_sign": {"agree": 23, "disagree": 0, "too_close_to_tell": 2}, "on_each_pair's_order": {"agree": 260, "disagree": 0, "too_close_to_tell": 40}, "mean_difference": -0.0072, "mean_absolute_difference_as_percent_of_the_mean_size": 6.3, "mean_absolute_difference_in_changes_between_members_as_percent_of_their_mean_size": 6.8}, "LDA against r²SCAN+rVV10": {"on_each_member's_sign": {"agree": 23, "disagree": 0, "too_close_to_tell": 2}, "on_each_pair's_order": {"agree": 261, "disagree": 0, "too_close_to_tell": 39}, "mean_difference": -0.0184, "mean_absolute_difference_as_percent_of_the_mean_size": 7.3, "mean_absolute_difference_in_changes_between_members_as_percent_of_their_mean_size": 6.2}}}, {"quantity": "the solution energy in the middle, against the dopants' and the host's own compounds, in eV for each atom of the first-named dopant", "methods_and_checks": ["Single points, in VASP unless another code is named, on r²SCAN+rVV10 structures that the learned potential PET-MAD searched, at 0 K with static nuclei. One-shot HSE06 is HSE06's energy and levels on r²SCAN+rVV10's orbitals, without self-consistency. Each member is in the lowest form that was found to keep its phase and its dopants' depth, and their sites in those needn't be alike. r²SCAN+rVV10's segregation energies, against 4 estimated from annealed surfaces (Y in ZrO2 and Al2O3, Ca in MgO and Mg in Al2O3): 143% off on average (our mark is 50%), and 3 are too large in size; 4 of 4 have the right sign. This missed our marks. Their trends across dopants, and the solution energies, are unchecked. A search with twice the effort, from another seed, found a lower form, by over 0.05 eV a cell, in 3 of 35 of the dopants' depths that keep their phase. The largest gain was 1.05 eV a cell, or 70% of their mean solution energy."], "members": [{"member": "1 Ba for Hf and 1 O vacancy", "note": "The film leaves its phase with the dopants in the middle, so no value here counts from that. The undoped film may have such a lower form too, whether or not its own record has found one, so this doesn't show that the dopants cause it."}, {"member": "1 Be for Hf and 1 O vacancy", "note": "Its record lists doubts. With the dopants in the middle, the bonds of a face's layer change by 0.34 Å, though the film passes our mark, so the values that count from it include that rearrangement.", "r²SCAN+rVV10": 2.584, "r²SCAN": 2.347, "PBEsol": 2.272, "LDA": 2.644, "one-shot HSE06": 2.241}, {"member": "1 Ca for Hf and 1 O vacancy", "note": "Its record lists doubts. With the dopants in the middle, the bonds of a face's layer change by 0.37 Å, though the film passes our mark, so the values that count from it include that rearrangement.", "r²SCAN+rVV10": -0.012, "r²SCAN": -0.16, "PBEsol": -0.103, "LDA": 0.045, "one-shot HSE06": -0.243}, {"member": "1 Mg for Hf and 1 O vacancy", "note": "Its record lists doubts. With the dopants in the middle, the bonds of a face's layer change by 0.36 Å, though the film passes our mark, so the values that count from it include that rearrangement.", "r²SCAN+rVV10": 1.276, "r²SCAN": 1.097, "PBEsol": 1.049, "LDA": 1.344, "one-shot HSE06": 1.008}, {"member": "1 Sr for Hf and 1 O vacancy", "note": "Its record lists doubts. With the dopants in the middle, it was found to keep its phase only in another form than like films', far above one that doesn't, so no value here counts from there. With the dopants in the middle, the bonds of a face's layer change by 0.37 Å, though the film passes our mark, so the values that count from it include that rearrangement."}, {"member": "1 Zn for Hf and 1 O vacancy", "note": "Its record lists doubts. With the dopants in the middle, the bonds of a face's layer change by 0.37 Å, though the film passes our mark, so the values that count from it include that rearrangement.", "r²SCAN+rVV10": 1.503, "r²SCAN": 1.373, "PBEsol": 1.414, "LDA": 1.663, "one-shot HSE06": 1.291}, {"member": "2 Dy for Hf and 1 O vacancy", "note": "Its record lists doubts. With the dopants in the middle, the bonds of a face's layer change by 0.37 Å, though the film passes our mark, so the values that count from it include that rearrangement.", "r²SCAN+rVV10": -0.214, "r²SCAN": -0.229, "PBEsol": -0.246, "LDA": -0.263, "one-shot HSE06": -0.247}, {"member": "2 Ga for Hf and 1 O vacancy", "note": "Its record lists doubts.", "r²SCAN+rVV10": 0.909, "r²SCAN": 0.852, "PBEsol": 0.745, "LDA": 0.797, "one-shot HSE06": 0.824}, {"member": "2 Gd for Hf and 1 O vacancy", "note": "Its record lists doubts. With the dopants in the middle, the bonds of a face's layer change by 0.37 Å, though the film passes our mark, so the values that count from it include that rearrangement.", "r²SCAN+rVV10": -0.23, "r²SCAN": -0.239, "PBEsol": -0.265, "LDA": -0.298, "one-shot HSE06": -0.258}, {"member": "2 In for Hf and 1 O vacancy", "note": "The film leaves its phase with the dopants in the top layer, so no value here counts from that. The undoped film may have such a lower form too, whether or not its own record has found one, so this doesn't show that the dopants cause it. With the dopants in the middle, the bonds of a face's layer change by 0.36 Å, though the film passes our mark, so the values that count from it include that rearrangement.", "r²SCAN+rVV10": 0.579, "r²SCAN": 0.528, "PBEsol": 0.576, "LDA": 0.664, "one-shot HSE06": 0.517}, {"member": "2 La for Hf and 1 O vacancy", "note": "The film leaves its phase with the dopants in the middle, so no value here counts from that. The undoped film may have such a lower form too, whether or not its own record has found one, so this doesn't show that the dopants cause it."}, {"member": "2 Lu for Hf and 1 O vacancy", "note": "Its record lists doubts. With the dopants in the middle, a lower form only narrowly fails our mark for keeping the phase, so no value here counts from there. With the dopants in the middle, the bonds of a face's layer change by 0.37 Å, though the film passes our mark, so the values that count from it include that rearrangement."}, {"member": "2 Nd for Hf and 1 O vacancy", "note": "The film leaves its phase with the dopants in the middle, so no value here counts from that. The undoped film may have such a lower form too, whether or not its own record has found one, so this doesn't show that the dopants cause it."}, {"member": "2 Sc for Hf and 1 O vacancy", "note": "Its record lists doubts. With the dopants in the middle, the bonds of a face's layer change by 0.36 Å, though the film passes our mark, so the values that count from it include that rearrangement.", "r²SCAN+rVV10": 0.381, "r²SCAN": 0.329, "PBEsol": 0.349, "LDA": 0.442, "one-shot HSE06": 0.325}, {"member": "2 Sm for Hf and 1 O vacancy", "note": "Its record lists doubts. With the dopants in the middle, the bonds of a face's layer change by 0.37 Å, though the film passes our mark, so the values that count from it include that rearrangement.", "r²SCAN+rVV10": -0.188, "r²SCAN": -0.189, "PBEsol": -0.235, "LDA": -0.289, "one-shot HSE06": -0.226}, {"member": "2 Y for Hf and 1 O vacancy", "note": "Its record lists doubts. With the dopants in the middle, the bonds of a face's layer change by 0.37 Å, though the film passes our mark, so the values that count from it include that rearrangement.", "r²SCAN+rVV10": -0.191, "r²SCAN": -0.21, "PBEsol": -0.216, "LDA": -0.233, "one-shot HSE06": -0.228}, {"member": "1 Ce for Hf", "r²SCAN+rVV10": 0.289, "r²SCAN": 0.277, "PBEsol": 0.228, "LDA": 0.22, "one-shot HSE06": 0.215}, {"member": "1 Ge for Hf", "r²SCAN+rVV10": 0.154, "r²SCAN": 0.109, "PBEsol": 0.045, "LDA": 0.152, "one-shot HSE06": 0.104}, {"member": "1 Si for Hf", "note": "Its record lists doubts.", "r²SCAN+rVV10": 0.725, "r²SCAN": 0.821, "PBEsol": 0.674, "LDA": 0.581, "one-shot HSE06": 0.98}, {"member": "1 Ti for Hf", "note": "Its record lists doubts.", "r²SCAN+rVV10": 0.17, "r²SCAN": 0.158, "PBEsol": 0.134, "LDA": 0.17, "one-shot HSE06": 0.207}, {"member": "1 Ta for Hf and 1 N for O", "note": "Its record lists doubts.", "r²SCAN+rVV10": 0.599, "r²SCAN": 0.545, "PBEsol": 0.588, "LDA": 0.658, "one-shot HSE06": 0.543}], "agreement": {"margin": 0.03, "all methods": {"on_each_member's_sign": {"agree": 15, "disagree": 1}, "on_each_pair's_order": {"agree": 103, "disagree": 3, "too_close_to_tell": 14}}, "r²SCAN against r²SCAN+rVV10": {"on_each_member's_sign": {"agree": 15, "disagree": 0, "too_close_to_tell": 1}, "on_each_pair's_order": {"agree": 112, "disagree": 0, "too_close_to_tell": 8}, "mean_difference": -0.0578, "mean_absolute_difference_as_percent_of_the_mean_size": 11.2, "mean_absolute_difference_in_changes_between_members_as_percent_of_their_mean_size": 10.6}, "PBEsol against r²SCAN+rVV10": {"on_each_member's_sign": {"agree": 15, "disagree": 0, "too_close_to_tell": 1}, "on_each_pair's_order": {"agree": 113, "disagree": 0, "too_close_to_tell": 7}, "mean_difference": -0.0828, "mean_absolute_difference_as_percent_of_the_mean_size": 13.2, "mean_absolute_difference_in_changes_between_members_as_percent_of_their_mean_size": 10.5}, "LDA against r²SCAN+rVV10": {"on_each_member's_sign": {"agree": 15, "disagree": 0, "too_close_to_tell": 1}, "on_each_pair's_order": {"agree": 111, "disagree": 2, "too_close_to_tell": 7}, "mean_difference": -0.00231, "mean_absolute_difference_as_percent_of_the_mean_size": 11.4, "mean_absolute_difference_in_changes_between_members_as_percent_of_their_mean_size": 12.0}, "one-shot HSE06 against r²SCAN+rVV10": {"on_each_member's_sign": {"agree": 15, "disagree": 0, "too_close_to_tell": 1}, "on_each_pair's_order": {"agree": 106, "disagree": 1, "too_close_to_tell": 13}, "mean_difference": -0.0801, "mean_absolute_difference_as_percent_of_the_mean_size": 18.6, "mean_absolute_difference_in_changes_between_members_as_percent_of_their_mean_size": 17.5}}}, {"quantity": "the solution energy in the top layer, against the dopants' and the host's own compounds, in eV for each atom of the first-named dopant", "methods_and_checks": ["Single points, in VASP unless another code is named, on r²SCAN+rVV10 structures that the learned potential PET-MAD searched, at 0 K with static nuclei. One-shot HSE06 is HSE06's energy and levels on r²SCAN+rVV10's orbitals, without self-consistency. Each member is in the lowest form that was found to keep its phase and its dopants' depth, and their sites in those needn't be alike. r²SCAN+rVV10's segregation energies, against 4 estimated from annealed surfaces (Y in ZrO2 and Al2O3, Ca in MgO and Mg in Al2O3): 143% off on average (our mark is 50%), and 3 are too large in size; 4 of 4 have the right sign. This missed our marks. Their trends across dopants, and the solution energies, are unchecked. A search with twice the effort, from another seed, found a lower form, by over 0.05 eV a cell, in 3 of 35 of the dopants' depths that keep their phase. The largest gain was 1.05 eV a cell, or 70% of their mean solution energy."], "members": [{"member": "1 Ba for Hf and 1 O vacancy", "note": "The film leaves its phase with the dopants in the middle, so no value here counts from that. The undoped film may have such a lower form too, whether or not its own record has found one, so this doesn't show that the dopants cause it.", "r²SCAN+rVV10": -1.888, "r²SCAN": -1.914, "PBEsol": -1.923, "LDA": -2.045, "one-shot HSE06": -2.051}, {"member": "1 Be for Hf and 1 O vacancy", "note": "Its record lists doubts. With the dopants in the middle, the bonds of a face's layer change by 0.34 Å, though the film passes our mark, so the values that count from it include that rearrangement.", "r²SCAN+rVV10": 1.056, "r²SCAN": 0.911, "PBEsol": 0.939, "LDA": 1.108, "one-shot HSE06": 0.756}, {"member": "1 Ca for Hf and 1 O vacancy", "note": "Its record lists doubts. With the dopants in the middle, the bonds of a face's layer change by 0.37 Å, though the film passes our mark, so the values that count from it include that rearrangement.", "r²SCAN+rVV10": -1.481, "r²SCAN": -1.55, "PBEsol": -1.449, "LDA": -1.388, "one-shot HSE06": -1.674}, {"member": "1 Mg for Hf and 1 O vacancy", "note": "Its record lists doubts. With the dopants in the middle, the bonds of a face's layer change by 0.36 Å, though the film passes our mark, so the values that count from it include that rearrangement.", "r²SCAN+rVV10": 0.126, "r²SCAN": 0.019, "PBEsol": 0.013, "LDA": 0.193, "one-shot HSE06": -0.111}, {"member": "1 Sr for Hf and 1 O vacancy", "note": "Its record lists doubts. With the dopants in the middle, it was found to keep its phase only in another form than like films', far above one that doesn't, so no value here counts from there. With the dopants in the middle, the bonds of a face's layer change by 0.37 Å, though the film passes our mark, so the values that count from it include that rearrangement.", "r²SCAN+rVV10": -1.892, "r²SCAN": -1.972, "PBEsol": -1.874, "LDA": -1.885, "one-shot HSE06": -2.134}, {"member": "1 Zn for Hf and 1 O vacancy", "note": "Its record lists doubts. With the dopants in the middle, the bonds of a face's layer change by 0.37 Å, though the film passes our mark, so the values that count from it include that rearrangement.", "r²SCAN+rVV10": 0.461, "r²SCAN": 0.379, "PBEsol": 0.449, "LDA": 0.606, "one-shot HSE06": 0.226}, {"member": "2 Dy for Hf and 1 O vacancy", "note": "Its record lists doubts. With the dopants in the middle, the bonds of a face's layer change by 0.37 Å, though the film passes our mark, so the values that count from it include that rearrangement.", "r²SCAN+rVV10": -0.847, "r²SCAN": -0.838, "PBEsol": -0.779, "LDA": -0.813, "one-shot HSE06": -0.853}, {"member": "2 Ga for Hf and 1 O vacancy", "note": "Its record lists doubts.", "r²SCAN+rVV10": 0.247, "r²SCAN": 0.173, "PBEsol": 0.192, "LDA": 0.324, "one-shot HSE06": 0.123}, {"member": "2 Gd for Hf and 1 O vacancy", "note": "Its record lists doubts. With the dopants in the middle, the bonds of a face's layer change by 0.37 Å, though the film passes our mark, so the values that count from it include that rearrangement.", "r²SCAN+rVV10": -0.96, "r²SCAN": -0.943, "PBEsol": -0.889, "LDA": -0.95, "one-shot HSE06": -0.956}, {"member": "2 In for Hf and 1 O vacancy", "note": "The film leaves its phase with the dopants in the top layer, so no value here counts from that. The undoped film may have such a lower form too, whether or not its own record has found one, so this doesn't show that the dopants cause it. With the dopants in the middle, the bonds of a face's layer change by 0.36 Å, though the film passes our mark, so the values that count from it include that rearrangement."}, {"member": "2 La for Hf and 1 O vacancy", "note": "The film leaves its phase with the dopants in the middle, so no value here counts from that. The undoped film may have such a lower form too, whether or not its own record has found one, so this doesn't show that the dopants cause it.", "r²SCAN+rVV10": -1.101, "r²SCAN": -1.107, "PBEsol": -1.106, "LDA": -1.195, "one-shot HSE06": -1.194}, {"member": "2 Lu for Hf and 1 O vacancy", "note": "Its record lists doubts. With the dopants in the middle, a lower form only narrowly fails our mark for keeping the phase, so no value here counts from there. With the dopants in the middle, the bonds of a face's layer change by 0.37 Å, though the film passes our mark, so the values that count from it include that rearrangement.", "r²SCAN+rVV10": -0.513, "r²SCAN": -0.525, "PBEsol": -0.499, "LDA": -0.474, "one-shot HSE06": -0.583}, {"member": "2 Nd for Hf and 1 O vacancy", "note": "The film leaves its phase with the dopants in the middle, so no value here counts from that. The undoped film may have such a lower form too, whether or not its own record has found one, so this doesn't show that the dopants cause it.", "r²SCAN+rVV10": -1.064, "r²SCAN": -1.072, "PBEsol": -1.038, "LDA": -1.109, "one-shot HSE06": -1.155}, {"member": "2 Sc for Hf and 1 O vacancy", "note": "Its record lists doubts. With the dopants in the middle, the bonds of a face's layer change by 0.36 Å, though the film passes our mark, so the values that count from it include that rearrangement.", "r²SCAN+rVV10": -0.137, "r²SCAN": -0.163, "PBEsol": -0.127, "LDA": -0.051, "one-shot HSE06": -0.172}, {"member": "2 Sm for Hf and 1 O vacancy", "note": "Its record lists doubts. With the dopants in the middle, the bonds of a face's layer change by 0.37 Å, though the film passes our mark, so the values that count from it include that rearrangement.", "r²SCAN+rVV10": -1.052, "r²SCAN": -1.027, "PBEsol": -0.978, "LDA": -1.063, "one-shot HSE06": -1.043}, {"member": "2 Y for Hf and 1 O vacancy", "note": "Its record lists doubts. With the dopants in the middle, the bonds of a face's layer change by 0.37 Å, though the film passes our mark, so the values that count from it include that rearrangement.", "r²SCAN+rVV10": -0.866, "r²SCAN": -0.852, "PBEsol": -0.78, "LDA": -0.821, "one-shot HSE06": -0.869}, {"member": "1 Ce for Hf", "r²SCAN+rVV10": -0.826, "r²SCAN": -0.829, "PBEsol": -0.794, "LDA": -0.847, "one-shot HSE06": -0.796}, {"member": "1 Ge for Hf", "r²SCAN+rVV10": 0.193, "r²SCAN": 0.15, "PBEsol": 0.097, "LDA": 0.189, "one-shot HSE06": 0.152}, {"member": "1 Si for Hf", "note": "Its record lists doubts.", "r²SCAN+rVV10": 0.546, "r²SCAN": 0.532, "PBEsol": 0.474, "LDA": 0.564, "one-shot HSE06": 0.494}, {"member": "1 Ti for Hf", "note": "Its record lists doubts.", "r²SCAN+rVV10": 0.184, "r²SCAN": 0.093, "PBEsol": 0.157, "LDA": 0.357, "one-shot HSE06": 0.055}, {"member": "1 Ta for Hf and 1 N for O", "note": "Its record lists doubts.", "r²SCAN+rVV10": 0.233, "r²SCAN": 0.112, "PBEsol": 0.154, "LDA": 0.285, "one-shot HSE06": 0.039}], "agreement": {"margin": 0.03, "all methods": {"on_each_member's_sign": {"agree": 19, "disagree": 1}, "on_each_pair's_order": {"agree": 177, "disagree": 7, "too_close_to_tell": 6}}, "r²SCAN against r²SCAN+rVV10": {"on_each_member's_sign": {"agree": 19, "disagree": 0, "too_close_to_tell": 1}, "on_each_pair's_order": {"agree": 180, "disagree": 1, "too_close_to_tell": 9}, "mean_difference": -0.0421, "mean_absolute_difference_as_percent_of_the_mean_size": 6.2, "mean_absolute_difference_in_changes_between_members_as_percent_of_their_mean_size": 6.0}, "PBEsol against r²SCAN+rVV10": {"on_each_member's_sign": {"agree": 19, "disagree": 0, "too_close_to_tell": 1}, "on_each_pair's_order": {"agree": 181, "disagree": 0, "too_close_to_tell": 9}, "mean_difference": -0.009, "mean_absolute_difference_as_percent_of_the_mean_size": 6.6, "mean_absolute_difference_in_changes_between_members_as_percent_of_their_mean_size": 7.6}, "LDA against r²SCAN+rVV10": {"on_each_member's_sign": {"agree": 20, "disagree": 0}, "on_each_pair's_order": {"agree": 179, "disagree": 3, "too_close_to_tell": 8}, "mean_difference": 0.0283, "mean_absolute_difference_as_percent_of_the_mean_size": 7.8, "mean_absolute_difference_in_changes_between_members_as_percent_of_their_mean_size": 8.7}, "one-shot HSE06 against r²SCAN+rVV10": {"on_each_member's_sign": {"agree": 19, "disagree": 1}, "on_each_pair's_order": {"agree": 181, "disagree": 1, "too_close_to_tell": 8}, "mean_difference": -0.108, "mean_absolute_difference_as_percent_of_the_mean_size": 14.4, "mean_absolute_difference_in_changes_between_members_as_percent_of_their_mean_size": 11.9}}}, {"quantity": "the solution energy in the middle, against the dopants' and the host's own compounds and free H2O at 0 K, in eV for each atom of the first-named dopant", "methods_and_checks": ["Single points, in VASP unless another code is named, on r²SCAN+rVV10 structures that the learned potential PET-MAD searched, at 0 K with static nuclei. One-shot HSE06 is HSE06's energy and levels on r²SCAN+rVV10's orbitals, without self-consistency. Each member is in the lowest form that was found to keep its phase and its dopants' depth, and their sites in those needn't be alike. r²SCAN+rVV10's segregation energies, against 4 estimated from annealed surfaces (Y in ZrO2 and Al2O3, Ca in MgO and Mg in Al2O3): 143% off on average (our mark is 50%), and 3 are too large in size; 4 of 4 have the right sign. This missed our marks. Their trends across dopants, and the solution energies, are unchecked. A search with twice the effort, from another seed, found a lower form, by over 0.05 eV a cell, in 3 of 35 of the dopants' depths that keep their phase. The largest gain was 1.05 eV a cell, or 70% of their mean solution energy."], "members": [{"member": "1 La for Hf and 1 interstitial H", "note": "Its record lists doubts. With the dopants in the middle, the bonds of a face's layer change by 0.32 Å, though the film passes our mark, so the values that count from it include that rearrangement.", "r²SCAN+rVV10": 0.199, "r²SCAN": 0.16, "PBEsol": 0.112, "LDA": 0.055, "one-shot HSE06": 0.175}, {"member": "1 Y for Hf and 1 interstitial H", "note": "Its record lists doubts.", "r²SCAN+rVV10": 0.135, "r²SCAN": 0.176, "PBEsol": 0.22, "LDA": 0.066, "one-shot HSE06": 0.335}], "agreement": {"margin": 0.03, "all methods": {"on_each_member's_sign": {"agree": 2, "disagree": 0}, "on_each_pair's_order": {"agree": 0, "disagree": 1}}, "r²SCAN against r²SCAN+rVV10": {"on_each_member's_sign": {"agree": 2, "disagree": 0}, "on_each_pair's_order": {"agree": 0, "disagree": 0, "too_close_to_tell": 1}, "mean_difference": 0.001, "mean_absolute_difference_as_percent_of_the_mean_size": 24.0, "mean_absolute_difference_in_changes_between_members_as_percent_of_their_mean_size": 125.0}, "PBEsol against r²SCAN+rVV10": {"on_each_member's_sign": {"agree": 2, "disagree": 0}, "on_each_pair's_order": {"agree": 0, "disagree": 1}, "mean_difference": -0.001, "mean_absolute_difference_as_percent_of_the_mean_size": 51.5, "mean_absolute_difference_in_changes_between_members_as_percent_of_their_mean_size": 268.8}, "LDA against r²SCAN+rVV10": {"on_each_member's_sign": {"agree": 2, "disagree": 0}, "on_each_pair's_order": {"agree": 0, "disagree": 0, "too_close_to_tell": 1}, "mean_difference": -0.107, "mean_absolute_difference_as_percent_of_the_mean_size": 63.8, "mean_absolute_difference_in_changes_between_members_as_percent_of_their_mean_size": 117.2}, "one-shot HSE06 against r²SCAN+rVV10": {"on_each_member's_sign": {"agree": 2, "disagree": 0}, "on_each_pair's_order": {"agree": 0, "disagree": 1}, "mean_difference": 0.088, "mean_absolute_difference_as_percent_of_the_mean_size": 67.1, "mean_absolute_difference_in_changes_between_members_as_percent_of_their_mean_size": 350.0}}}, {"quantity": "the solution energy in the top layer, against the dopants' and the host's own compounds and free H2O at 0 K, in eV for each atom of the first-named dopant", "methods_and_checks": ["Single points, in VASP unless another code is named, on r²SCAN+rVV10 structures that the learned potential PET-MAD searched, at 0 K with static nuclei. One-shot HSE06 is HSE06's energy and levels on r²SCAN+rVV10's orbitals, without self-consistency. Each member is in the lowest form that was found to keep its phase and its dopants' depth, and their sites in those needn't be alike. r²SCAN+rVV10's segregation energies, against 4 estimated from annealed surfaces (Y in ZrO2 and Al2O3, Ca in MgO and Mg in Al2O3): 143% off on average (our mark is 50%), and 3 are too large in size; 4 of 4 have the right sign. This missed our marks. Their trends across dopants, and the solution energies, are unchecked. A search with twice the effort, from another seed, found a lower form, by over 0.05 eV a cell, in 3 of 35 of the dopants' depths that keep their phase. The largest gain was 1.05 eV a cell, or 70% of their mean solution energy."], "members": [{"member": "1 La for Hf and 1 interstitial H", "note": "Its record lists doubts. With the dopants in the middle, the bonds of a face's layer change by 0.32 Å, though the film passes our mark, so the values that count from it include that rearrangement.", "r²SCAN+rVV10": -2.504, "r²SCAN": -2.416, "PBEsol": -2.348, "LDA": -2.672, "one-shot HSE06": -2.402}, {"member": "1 Y for Hf and 1 interstitial H", "note": "Its record lists doubts.", "r²SCAN+rVV10": -2.038, "r²SCAN": -1.92, "PBEsol": -1.821, "LDA": -2.108, "one-shot HSE06": -1.832}], "agreement": {"margin": 0.03, "all methods": {"on_each_member's_sign": {"agree": 2, "disagree": 0}, "on_each_pair's_order": {"agree": 1, "disagree": 0}}, "r²SCAN against r²SCAN+rVV10": {"on_each_member's_sign": {"agree": 2, "disagree": 0}, "on_each_pair's_order": {"agree": 1, "disagree": 0}, "mean_difference": 0.103, "mean_absolute_difference_as_percent_of_the_mean_size": 4.5, "mean_absolute_difference_in_changes_between_members_as_percent_of_their_mean_size": 6.4}, "PBEsol against r²SCAN+rVV10": {"on_each_member's_sign": {"agree": 2, "disagree": 0}, "on_each_pair's_order": {"agree": 1, "disagree": 0}, "mean_difference": 0.186, "mean_absolute_difference_as_percent_of_the_mean_size": 8.2, "mean_absolute_difference_in_changes_between_members_as_percent_of_their_mean_size": 13.1}, "LDA against r²SCAN+rVV10": {"on_each_member's_sign": {"agree": 2, "disagree": 0}, "on_each_pair's_order": {"agree": 1, "disagree": 0}, "mean_difference": -0.119, "mean_absolute_difference_as_percent_of_the_mean_size": 5.2, "mean_absolute_difference_in_changes_between_members_as_percent_of_their_mean_size": 21.0}, "one-shot HSE06 against r²SCAN+rVV10": {"on_each_member's_sign": {"agree": 2, "disagree": 0}, "on_each_pair's_order": {"agree": 1, "disagree": 0}, "mean_difference": 0.154, "mean_absolute_difference_as_percent_of_the_mean_size": 6.8, "mean_absolute_difference_in_changes_between_members_as_percent_of_their_mean_size": 22.3}}}]}